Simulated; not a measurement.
{"formula": "Ba2GaSn6", "space_group": "Fm-3m", "property": "plasma frequency and Fermi velocity", "method": {"name": "r²SCAN", "program": "The DFT code and BoltzTraP2 26.3.1", "known_error": "In our tests on 28 metals, its plasma frequencies missed the measured ones by 13% in the median and were mostly too high, most of all in the magnets Fe and FeSn, at 1.7 and 2.6 times the measured."}, "notes": ["BoltzTraP2 interpolated the bands from 1240 irreducible k-points. The sums over the Fermi surface are at 300 K, without spin–orbit coupling. The plasma frequency is Drude's, unscreened. All electrons are taken to have one mean free path λ, which isn't calculated. Correlations that make electrons heavier are left out.", "The remaining notes are on the crystal's structure and ground state.", "r²SCAN puts grey tin, the reference for Sn, about 0.1 eV per atom too far below white tin, the metal (against the real difference in Mehl et al., arXiv:2010.07168). So a metal's formation energy can be about 0.1 eV too high for each Sn atom, as our fit to measured intermetallics also finds, with a wide scatter. That changes its energy above the hull only where elemental Sn is a competing phase."], "values": {"plasma_frequency_eV": 3.19, "rms_fermi_velocity_1e5_m_per_s": 5.18, "resistivity_times_mean_free_path_1e-16_ohm_m2": 26.9}, "structure": {"cell": {"a": 10.397}, "sites": [["Ba", "8c", 0.25, 0.25, 0.25], ["Ga", "4a", 0, 0, 0], ["Sn", "24e", 0.2872, 0, 0]], "relaxed_in": "r²SCAN", "starting_structure": "a calculated one from the Alexandria database"}, "ground_state": {"method": "r²SCAN", "program": "dft", "energy_above_hull_meV_per_atom": 125, "magnetic_order": "none"}, "notes_on_the_results": {"notes": ["On their own k-mesh, these sums have 0.45 states per eV and atom at the Fermi level."]}, "run_times": {"this_property": ["r²SCAN single point with band energies, 3 runs (9 atoms, 6×6×6 k-mesh): from 11 s (bands at 20 k-points) to 22 s (bands at 35 k-points) on 4 vCPUs (AMD EPYC), summing to 49 s.", "r²SCAN single point with band energies, 8 runs (9 atoms, 6×6×6 k-mesh): from 9 s (bands at 195 k-points) to 40 s (bands at 1,240 k-points) on 16 vCPUs, summing to 2.5 min.", "BoltzTraP2, band interpolation and Boltzmann transport, 6 runs (9 atoms, 5 bands): from 4 s (20 irreducible k-points) to 26 s (1,240 irreducible k-points) on 4 vCPUs (Intel Xeon), summing to 56 s.", "Together these used 47 vCPU-minutes."]}}